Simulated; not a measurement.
{"formula": "MgNiSi", "space_group": "Pnma", "property": "Bader charges", "method": {"name": "r²SCAN, with Bader's analysis of the density", "program": "our DFT code", "known_error": "In our tests on over 100 crystals, our DFT code's and VASP's mean charges of an element differed by 0.01 e in the median, and by about 0.3 e at most, in perchlorates, where our DFT code's match a calculation with all the electrons."}, "notes": ["A Bader charge is not an oxidation state: in a salt it's usually smaller, and in an alloy it also counts how the atoms share the space.", "Our own script averages the atoms' charges, and gives any maximum of the density on a bond between two like atoms of a non-metal or metalloid to those atoms.", "Electrons between the atoms, as in an electride, count as an atom's unless the density has a maximum there."], "structure": {"cell": {"a": 6.351, "b": 3.957, "c": 6.715}, "sites": [["Mg", "4c", 0.0049, 0.25, 0.1858], ["Ni", "4c", 0.3461, 0.25, 0.9425], ["Si", "4c", 0.2036, 0.25, 0.6176]], "relaxed_in": "r²SCAN", "starting_structure": "a calculated one from the Open Quantum Materials Database"}, "values": {"mean_charges_e": {"Mg": 1.62, "Ni": -0.95, "Si": -0.67}, "mean_basin_volumes_Å3": {"Mg": 5.6, "Ni": 16.7, "Si": 19.9}}, "ground_state": {"method": "r²SCAN", "program": "our DFT code", "energy_above_hull_meV_per_atom": 0, "magnetic_order": "none"}, "run_times": {"this_property": ["Our DFT code, r²SCAN single point with Bader charges (12 atoms, 540 k-points): 14 s on 16 vCPUs (AMD EPYC)."]}}